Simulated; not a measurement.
{"formula": "Er3Cu4Sn4", "space_group": "Immm", "property": "electric field gradients and quadrupole couplings", "method": {"name": "r²SCAN", "program": "our DFT code", "known_error": "In our tests on 74 crystals, 83 quadrupole couplings of various elements lay typically 10% from the measured ones, and within 25% four times in five, though small ones can be far off."}, "notes": ["The gradients are for atoms at rest. Vzz is the tensor's principal value of largest size. A coupling is the size of eQVzz/h, for the isotope's tabulated quadrupole moment Q (Stone, IAEA, INDC(NDS)-0833, 2021). A site's number counts its element's sites in the structure's order.", "Spin–orbit coupling is left out, which can move the gradients at and beside Sn. In our tests it moved some heavy elements' by next to nothing, and Bi's in Bi₂Se₃ by over half.", "In our tests on five metals of lanthanides with 4f in the core, each relaxed in both codes, our DFT code's and VASP's gradients at atoms other than the lanthanide and Pt differed by up to a quarter, and small ones and their asymmetries by more.", "Any hyperfine field from the 4f moments of Er is left out.", "The remaining notes are on the crystal's structure and ground state.", "Er is calculated as trivalent, with its 4f electrons held in the core, so their moment and levels are left out. Its PAW file is pslibrary's, regenerated with an added f projector that was set by agreement with VASP.", "r²SCAN puts grey tin, the reference for Sn, about 0.1 eV per atom too far below white tin, the metal (against the real difference in Mehl et al., arXiv:2010.07168). So a metal's formation energy can be about 0.1 eV too high for each Sn atom, as our fit to measured intermetallics also finds, with a wide scatter. That changes its energy above the hull only where elemental Sn is a competing phase.", "The ground state's values with spin–orbit coupling are our DFT code's without it, plus the changes that VASP finds in r²SCAN, since our DFT code can't add it with our PAW files that hold 4f electrons in the core."], "caution": "Some of these results are doubtful; see the notes after them.", "structure": {"cell": {"a": 4.412, "b": 6.894, "c": 14.533}, "sites": [["Er", "2a", 0, 0, 0], ["Er", "4j", 0.5, 0, 0.3686], ["Cu", "8l", 0, 0.3119, 0.3288], ["Sn", "4h", 0, 0.2032, 0.5], ["Sn", "4i", 0, 0, 0.2162]], "relaxed_in": "r²SCAN", "starting_structure": "a calculated one from the Materials Project"}, "values": {"sites": {"Er1": {"Vzz_1e21_V_per_m2": null}, "Er2": {"Vzz_1e21_V_per_m2": null}, "Cu": {"Vzz_1e21_V_per_m2": -1.83, "asymmetry": 0.71, "Vzz_axis": "at 14° to its shortest bond (to Cu)", "isotope": "63Cu", "quadrupole_coupling_size_MHz": 9.74, "highest_NQR_line_MHz": 5.26}, "Sn1": {"Vzz_1e21_V_per_m2": 10.7, "asymmetry": 0.4}, "Sn2": {"Vzz_1e21_V_per_m2": 10.9, "asymmetry": 0.55}}}, "ground_state": {"method": "r²SCAN", "program": "our DFT code", "energy_above_hull_meV_per_atom": 18, "magnetic_order_without_4f_moments": "none"}, "notes_on_the_results": {"notes": ["In 10²¹ V/m², Vzz comes out as −7.08 (asymmetry 0.32) at Er1 and +4.9 (asymmetry 0.46) at Er2. That isn't given as a value, since the 4f electrons are frozen as a round shell, which leaves out their own gradient.", "By Löwdin's projections, Cu's d orbitals hold 9.75 electrons, and dxy + dx²−y² − (dxz + dyz)/2 − dz² is +0.01, with z along the axis of Vzz. These counts move charge from anions to cations, so they compare only between sites with like neighbours, and to about 0.03 electron. A positive imbalance makes Vzz more positive, but uneven p orbitals, which aren't counted, often outweigh it.", "At Sn1 and Sn2, a coarser mesh of k-points may change the gradient by up to a quarter, or by 0.04 × 10²¹ V/m² where it is small."]}, "run_times": {"this_property": ["Our DFT code, r²SCAN single point with electric field gradients (11 atoms, 960 k-points): 27 s on 16 vCPUs (AMD EPYC).", "Our DFT code, r²SCAN single point with electric field gradients (11 atoms, 432 k-points): 40 s on 4 vCPUs (AMD EPYC).", "Our DFT code, r²SCAN single point (11 atoms, 432 k-points): 53 s on 4 vCPUs (AMD EPYC).", "Together these used 13 vCPU-minutes."]}}